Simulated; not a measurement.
{"formula": "Eu3Ga4Ge6", "space_group": "C2/m", "property": "magnetic moments under pressure", "method": {"name": "r²SCAN, from cells of slightly less and more volume with the shape and atoms relaxed, at 0 K", "program": "dft", "known_error": "In our tests of r²SCAN on three strongly magnetic metals, the net moment's fall with pressure was within 12% of the measured one in two of them, but three times too small in YFe₂, and in 29 crystals whose d ln m/d ln V was 1 or more, another meta-GGA found no magnetic order in half, and typically differed by a factor of two in the rest."}, "notes": ["The remaining notes are on the crystal's structure and ground state.", "r²SCAN puts Eu's filled 4f levels too high, which narrows the gap of a compound of divalent Eu or closes it, and its volume can be 5% too small.", "r²SCAN can choose the wrong magnetic order in a metal."], "caution": "The crystal's structure or ground state is in some doubt; see the notes after the results.", "structure": {"cell": {"a": 24.106, "b": 4.314, "c": 10.915, "beta": 91.51}, "sites": [["Eu", "4i", 0.0228, 0, 0.3343], ["Eu", "4i", 0.144, 0, 0.6014], ["Eu", "4i", 0.3258, 0, 0.9554], ["Ga", "4i", 0.0767, 0, 0.0845], ["Ga", "4i", 0.2586, 0, 0.2429], ["Ga", "4i", 0.3616, 0, 0.6201], ["Ga", "4i", 0.4341, 0, 0.2256], ["Ge", "4i", 0.1055, 0, 0.8651], ["Ge", "4i", 0.1521, 0, 0.2615], ["Ge", "4i", 0.2093, 0, 0.8552], ["Ge", "4i", 0.2734, 0, 0.4734], ["Ge", "4i", 0.4471, 0, 0.4645], ["Ge", "4i", 0.4765, 0, 0.8971]], "relaxed_in": "r²SCAN", "starting_structure": "a measured one from the Crystallography Open Database"}, "values": {"log_moment_slope_with_log_volume": 0.01, "hydrostatic_bulk_modulus_GPa": 59.9}, "ground_state": {"method": "r²SCAN", "program": "dft", "energy_above_hull_meV_per_atom": 0, "magnetic_order": "ferromagnetic", "kind_of_order_is_decided_in_this_method": false}, "notes_on_the_results": {"notes": ["With 2% less and more volume (steps of 0.02 in ln V), and the shape and atoms relaxed, in the same magnetic order, the pressure changes by +1.25 and −1.14 GPa, which is a bulk modulus of 59.9 GPa. Each 1% of volume changes a by 0.38%, b by 0.23% and c by 0.38%, and the angles too.", "The integral of the spin density's size, which is 1.65 μB per atom, changes by −0.02% when squeezed and by +0.01% when stretched, so d ln m/d ln V is 0.01. The net moment changes by −0.015 and +0.011 μB per formula unit.", "The remaining notes are on the crystal's structure and ground state.", "The magnetic order is undecided, since the lowest states are too close to rank with confidence."]}, "run_times": {"this_property": ["r²SCAN relaxation in a fixed cell, 7 runs (26 atoms, 192 k-points, spin-polarised): from 3.5 min to 8.9 min (both of those: 5 steps) on 16 vCPUs, summing to 39 min."]}}